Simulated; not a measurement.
{"series": "Mo((CH3)3CN)2(N(CH3)2)2* → Mo(CH3C(CH2)(CH3)N)((CH3)3CN)(N(CH3)2)2* + H* on tetragonal MoSi₂(112)", "what_changes": "the layer that covers the face", "about": "These values are gathered from the members' own records, and the series may have further members that aren't given here. A pair of members is compared in the methods that have both. The methods disagree on it if two put it in opposite orders, each by more than any stated margin, and it's otherwise too close to tell if one is within that margin. Signs are counted likewise. A percentage is null where the mean size is within the margin. Agreement between methods doesn't show that they're right.", "quantities": [{"quantity": "the top above the free molecule, in eV", "methods_and_checks": ["Plane-wave PAW DFT. rev-vdW-DF2 made the structures and vibrations, from starts that learned potentials proposed, and r²SCAN+rVV10, optB88-vdW and RPBE are single points on those structures. optB88-vdW is close kin to rev-vdW-DF2, so their agreement shows little. RPBE has no dispersion, so it binds large fragments too weakly, to the slab and to each other. A star marks what is adsorbed. Energies are electronic, with no zero-point energy unless they say so. PET-MAD ran with D3 dispersion. A covered cell keeps its whole layer, and no barrier to getting through that is counted. Against 15 barriers of small molecules on Ru, Rh, Ir and NiAl, derived from measurements (three are those of functionals that match molecular beams, one of them RPBE), the mean absolute error was 0.41 eV (46% of the mean size) in rev-vdW-DF2, 0.50 (55%) in r²SCAN+rVV10, 0.35 (39%) in optB88-vdW and 0.16 (18%) in RPBE. On average rev-vdW-DF2 put the 7 from the gas 0.56 eV (77%) too low, the 5 splittings on the surface 0.29 eV (31%) too low and the 3 recombinations 0.28 eV (22%) too high. In rev-vdW-DF2, 29 differences between them of over 0.2 eV (0.87 on average) were 58% off, and 86% had the right sign. So rev-vdW-DF2 missed our pass mark (0.2 eV and 25%, with differences under 50% off and 85% right in sign). RPBE met it. Trends between faces are barely tested. No measured case had a halogen, a precursor or a large ligand, or was on Mo or a silicide. That check is of clean faces. Among spectators only two values were checked, water's binding among O on Ru and CO's barrier to burning among O on Rh (with 0.44 of a layer, against the measured 0.5), and the mean absolute error was 0.18 eV (20% of the mean size) in rev-vdW-DF2, 0.33 (37%) in r²SCAN+rVV10, 0.18 (21%) in optB88-vdW and 0.27 (30%) in RPBE. These are too few for a pass."], "members": [{"member": "none", "rev-vdW-DF2": -1.19, "r²SCAN+rVV10": -1.58, "optB88-vdW": -1.22, "RPBE": 1.72}, {"member": "(CH3)3CN*, 3 in the cell, or 1.8 a nm²", "note": "Its own record lists doubts.", "rev-vdW-DF2": 0.54, "r²SCAN+rVV10": -0.03, "optB88-vdW": 0.24, "RPBE": 4.83}, {"member": "N(CH3)2*, 4 in the cell, or 2.4 a nm²", "note": "Its own record lists doubts. ", "rev-vdW-DF2": -0.41, "r²SCAN+rVV10": -0.82, "optB88-vdW": -0.58, "RPBE": 4.09}, {"member": "I*, 6 in the cell, or 3.6 a nm²", "note": "Its own record lists doubts.", "rev-vdW-DF2": -0.64, "r²SCAN+rVV10": -1.02, "optB88-vdW": -0.72, "RPBE": 3.98}, {"member": "CH3*, 8 in the cell, or 4.8 a nm²", "note": "Its own record lists doubts. ", "rev-vdW-DF2": 1.99, "r²SCAN+rVV10": 1.37, "optB88-vdW": 1.85, "RPBE": 6.94}, {"member": "Cl*, 8 in the cell, or 4.8 a nm²", "note": "Its own record lists doubts. ", "rev-vdW-DF2": 0.41, "r²SCAN+rVV10": 0.13, "optB88-vdW": 0.21, "RPBE": 5.13}, {"member": "H*, 8 in the cell, or 4.8 a nm²", "rev-vdW-DF2": -1.03, "r²SCAN+rVV10": -1.34, "optB88-vdW": -1.05, "RPBE": 2.34}, {"member": "Si*, 26 in the cell, or 15.7 a nm²", "note": "Its own record lists doubts. ", "r²SCAN+rVV10": -1.07, "optB88-vdW": -1.18, "RPBE": 1.71}, {"member": "Mo*, 32 in the cell, or 19.4 a nm²", "note": "Its own record lists doubts.", "rev-vdW-DF2": -5.48, "r²SCAN+rVV10": -6.29, "optB88-vdW": -5.39, "RPBE": -1.13}]}]}